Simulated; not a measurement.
{"material": "amorphous Ta₀.₈Zr₀.₂O₂.₄ on InAs", "family": "amorphous insulators on silicon, germanium and other cubic channels", "design": {"channel": "InAs", "host": "Ta", "guest": "Zr", "share": 0.2, "nitrogen": 0}, "what": "one periodic stack of amorphous Ta₀.₈Zr₀.₂O₂.₄ and InAs(001), with two interfaces", "formula": "In48Ta36Zr9As40O120", "method": "A stack is periodic, with two abrupt interfaces on InAs(001), and has no native oxide, interlayer, hydrogen or fixed charge. Both of the channel's faces end in In. The insulator has just enough extra anions to take the electrons of the faces' cut bonds. The insulator was melted and quenched between the faces by the learned potential PET-MAD, with every mass set to 25 u, under restraints that keep the channel whole, its back bonds free of anions, the anions apart and the film unpolarised. Then r²SCAN relaxed it for up to about eight steps at one k-point, with the channel's inner planes held, and lined up the two sides by the potentials at their atoms. The insulator's edges are medians over 6 cells of the glass alone, which PET-MAD quenched and r²SCAN relaxed. They are from PBE0 with 1/ε∞ of exact exchange, in one snapshot of PET-MAD's zero-point and 300 K vibrations. The channel's edges are HSE06's at r²SCAN's lattice, with the valence edge raised as spin–orbit coupling raises r²SCAN's. The code is our DFT code, but for the channel's lattice and spin–orbit shift and the glass's ε∞, which are VASP's.", "check_against_measurements": {"summary": "This method failed its check, against internal photoemission from one group on 12 channels and photoemission from seven groups on silicon. Between channels, a change in the insulator's conduction edge over the channel's valence edge was 0.68 eV off (root mean square), where 0.5 was allowed and predicting no change gives 0.70. A change of insulator was 0.69 eV off for electrons, against 0.64, and 0.87 for holes, against 0.92. Without silica, both were about twice as far off as predicting no change. Against internal photoemission, the conduction edges of insulators other than silica lay 0.5 eV too low on silicon, on average, and 0.5 eV too high on germanium. Barriers for holes were 0.7 eV too high on average, and Al₂O₃'s and HfO₂'s on silicon 0.9 to 2.3 eV too high. Nine of the alloy channels weren't compared, SiGe among them. The channel's gap, which the barrier for electrons subtracts, is unchecked, as are the density, the permittivity and the bonds.", "properties": {}}, "caveats": ["The potential feels no long-range field, and it sets where the ions near the interface end up, and so the interface's dipole. Melting eight pairs again in r²SCAN moved their mean barriers by up to 0.7 eV, and the standard errors leave that out.", "A stack has a gap if r²SCAN gives it over 0.3 eV at its one k-point. The others are averaged in, and the mean is unsound if they are the majority.", "By our own rule, a cell is partly crystallised if its cations' strongest Bragg peak is over half a perfect crystal's. Glassy ones have 0.15 to 0.4 of it, and some lie between.", "The hybrid's gaps of these glasses can miss those of real films by about 2 eV either way. Silica's is 9.9 eV against a measured 8.9 (Afanas'ev and Stesmans, 2000)."], "this_stack": {"electron_barrier_ev": 2.468, "hole_barrier_ev": 2.858, "r2scan_gap_at_one_k_point_ev": 1.291}, "mean_of_all_stacks": {"electron_barrier_ev": 2.699, "hole_barrier_ev": 2.628, "percent_with_a_gap": 100.0}, "partly_crystallised": false, "strongest_bragg_peak_of_the_cations": 0.189, "mean_atom_of_the_channel_faces": {"bonds_to_insulator_anions": 2.625, "bonds_to_insulator_cations": 0.125, "bonds_along_the_face": 0.0, "share_with_under_four_bonds": 0.0}, "largest_force_left_ev_angstrom": 0.336, "quench_ps": 13.8, "structure_from_learned_potential": {"lattice_angstrom": [[12.219, 0.0, 0.0], [0.0, 12.219, 0.0], [0.0, 0.0, 33.732]], "sites_fractional": [["In", 0.0056, 0.9992, 0.4459], ["In", 0.2527, 0.2725, 0.4422], ["In", 0.9878, 0.5316, 0.4675], ["In", 0.2326, 0.7333, 0.4546], ["In", 0.5341, 0.0268, 0.445], ["In", 0.7632, 0.2615, 0.4646], ["In", 0.4906, 0.4783, 0.4516], ["In", 0.7735, 0.792, 0.4578], ["As", 0.1151, 0.4019, 0.4083], ["As", 0.3766, 0.1285, 0.4062], ["As", 0.1291, 0.8677, 0.4053], ["As", 0.3719, 0.6171, 0.4098], ["As", 0.6343, 0.3677, 0.4102], ["As", 0.8792, 0.1408, 0.4079], ["As", 0.6347, 0.8771, 0.406], ["As", 0.8714, 0.637, 0.413], ["In", 0.0065, 0.2593, 0.3629], ["In", 0.2516, 0.9993, 0.3615], ["In", 0.9961, 0.7477, 0.362], ["In", 0.2513, 0.5012, 0.3612], ["In", 0.5058, 0.255, 0.3617], ["In", 0.7608, 0.0093, 0.3622], ["In", 0.4978, 0.7473, 0.3644], ["In", 0.7508, 0.5025, 0.3647], ["As", 0.125, 0.125, 0.3169], ["As", 0.375, 0.375, 0.3169], ["As", 0.125, 0.625, 0.3169], ["As", 0.375, 0.875, 0.3169], ["As", 0.625, 0.125, 0.3169], ["As", 0.875, 0.375, 0.3169], ["As", 0.625, 0.625, 0.3169], ["As", 0.875, 0.875, 0.3169], ["In", 0.0, 0.0, 0.2717], ["In", 0.25, 0.25, 0.2717], ["In", 0.0, 0.5, 0.2717], ["In", 0.25, 0.75, 0.2717], ["In", 0.5, 0.0, 0.2717], ["In", 0.75, 0.25, 0.2717], ["In", 0.5, 0.5, 0.2717], ["In", 0.75, 0.75, 0.2717], ["As", 0.125, 0.375, 0.2264], ["As", 0.375, 0.125, 0.2264], ["As", 0.125, 0.875, 0.2264], ["As", 0.375, 0.625, 0.2264], ["As", 0.625, 0.375, 0.2264], ["As", 0.875, 0.125, 0.2264], ["As", 0.625, 0.875, 0.2264], ["As", 0.875, 0.625, 0.2264], ["In", 0.0, 0.25, 0.1811], ["In", 0.25, 0.0, 0.1811], ["In", 0.0, 0.75, 0.1811], ["In", 0.25, 0.5, 0.1811], ["In", 0.5, 0.25, 0.1811], ["In", 0.75, 0.0, 0.1811], ["In", 0.5, 0.75, 0.1811], ["In", 0.75, 0.5, 0.1811], ["As", 0.125, 0.125, 0.1358], ["As", 0.375, 0.375, 0.1358], ["As", 0.125, 0.625, 0.1358], ["As", 0.375, 0.875, 0.1358], ["As", 0.625, 0.125, 0.1358], ["As", 0.875, 0.375, 0.1358], ["As", 0.625, 0.625, 0.1358], ["As", 0.875, 0.875, 0.1358], ["In", 0.003, 0.9997, 0.0884], ["In", 0.2384, 0.2537, 0.09], ["In", 0.9968, 0.5041, 0.0892], ["In", 0.2419, 0.7603, 0.092], ["In", 0.5068, 0.9903, 0.091], ["In", 0.7532, 0.2474, 0.0957], ["In", 0.4977, 0.5046, 0.0927], ["In", 0.744, 0.7555, 0.0876], ["As", 0.1044, 0.372, 0.04], ["As", 0.3694, 0.1161, 0.0514], ["As", 0.1428, 0.889, 0.0421], ["As", 0.3645, 0.6269, 0.0512], ["As", 0.6412, 0.3856, 0.0547], ["As", 0.8566, 0.1229, 0.0476], ["As", 0.6028, 0.8585, 0.0393], ["As", 0.8735, 0.6281, 0.0414], ["In", 0.9316, 0.275, 0.9995], ["In", 0.2958, 0.9956, 0.9919], ["In", 0.9989, 0.7703, 0.0044], ["In", 0.2695, 0.4792, 0.0061], ["In", 0.5061, 0.2528, 0.023], ["In", 0.7107, 0.014, 0.0038], ["In", 0.46, 0.7035, 0.9876], ["In", 0.7386, 0.5001, 0.9991], ["O", 0.0448, 0.0183, 0.5104], ["O", 0.1919, 0.6551, 0.8097], ["O", 0.3833, 0.344, 0.4776], ["Ta", 0.5759, 0.4313, 0.7034], ["O", 0.2722, 0.0543, 0.5046], ["Ta", 0.5105, 0.8041, 0.7524], ["Ta", 0.9153, 0.7194, 0.6554], ["O", 0.4133, 0.0457, 0.9428], ["O", 0.797, 0.1893, 0.6451], ["O", 0.1985, 0.1007, 0.7446], ["Zr", 0.0932, 0.8628, 0.5485], ["O", 0.9393, 0.0709, 0.6788], ["O", 0.6887, 0.1797, 0.5684], ["Ta", 0.3469, 0.9186, 0.5105], ["O", 0.7242, 0.7713, 0.5172], ["Ta", 0.6437, 0.0564, 0.744], ["O", 0.2585, 0.1965, 0.8783], ["O", 0.744, 0.1733, 0.7339], ["Ta", 0.1697, 0.9539, 0.7555], ["Zr", 0.4545, 0.899, 0.9178], ["O", 0.1256, 0.2208, 0.4856], ["O", 0.0456, 0.219, 0.5569], ["O", 0.947, 0.757, 0.8699], ["O", 0.2042, 0.124, 0.9644], ["O", 0.7838, 0.707, 0.9146], ["Zr", 0.8736, 0.0119, 0.5271], ["O", 0.4902, 0.1825, 0.871], ["Ta", 0.0632, 0.7901, 0.903], ["Ta", 0.6439, 0.6445, 0.9182], ["Ta", 0.7368, 0.0319, 0.8856], ["O", 0.8954, 0.0458, 0.5856], ["O", 0.4837, 0.3982, 0.5613], ["Ta", 0.7902, 0.7408, 0.8557], ["O", 0.6441, 0.1306, 0.4795], ["O", 0.4691, 0.3091, 0.8087], ["O", 0.9859, 0.1971, 0.7506], ["O", 0.8822, 0.1784, 0.5061], ["O", 0.6678, 0.3381, 0.8561], ["Ta", 0.4114, 0.7251, 0.5855], ["O", 0.2706, 0.2242, 0.5569], ["O", 0.1057, 0.037, 0.806], ["O", 0.583, 0.0084, 0.9084], ["O", 0.6993, 0.111, 0.8397], ["O", 0.0833, 0.4567, 0.8485], ["O", 0.7915, 0.6052, 0.8281], ["O", 0.7378, 0.8904, 0.8655], ["O", 0.5217, 0.7965, 0.6919], ["Ta", 0.6331, 0.4574, 0.5438], ["Ta", 0.4356, 0.5262, 0.8554], ["O", 0.9005, 0.873, 0.6439], ["O", 0.1903, 0.7749, 0.8754], ["O", 0.1532, 0.0029, 0.5759], ["O", 0.5416, 0.1684, 0.6274], ["O", 0.5281, 0.8358, 0.6134], ["Ta", 0.1625, 0.1187, 0.5405], ["Ta", 0.7242, 0.3472, 0.9116], ["O", 0.5931, 0.9182, 0.7706], ["O", 0.5634, 0.049, 0.6992], ["O", 0.5887, 0.1391, 0.9835], ["Zr", 0.5357, 0.0068, 0.639], ["Ta", 0.307, 0.7809, 0.8332], ["O", 0.8999, 0.7555, 0.7168], ["O", 0.398, 0.2464, 0.9423], ["Zr", 0.8766, 0.203, 0.7048], ["O", 0.0314, 0.4983, 0.7694], ["O", 0.4731, 0.1957, 0.532], ["O", 0.4302, 0.3917, 0.9989], ["O", 0.0755, 0.7432, 0.6502], ["O", 0.6217, 0.6076, 0.976], ["Zr", 0.1748, 0.6517, 0.6222], ["O", 0.1458, 0.6102, 0.4872], ["O", 0.7777, 0.9623, 0.7365], ["Ta", 0.5866, 0.2237, 0.8309], ["O", 0.3829, 0.3923, 0.8851], ["O", 0.5531, 0.5304, 0.5039], ["O", 0.3728, 0.8354, 0.4659], ["O", 0.0194, 0.9206, 0.7529], ["O", 0.1897, 0.8464, 0.5022], ["O", 0.5729, 0.3377, 0.9369], ["O", 0.9278, 0.8475, 0.5469], ["O", 0.3064, 0.4653, 0.824], ["O", 0.6295, 0.4285, 0.754], ["O", 0.2059, 0.2876, 0.7982], ["Ta", 0.5297, 0.1561, 0.9309], ["Ta", 0.5944, 0.1062, 0.5339], ["O", 0.6903, 0.1857, 0.9136], ["Ta", 0.1647, 0.5135, 0.8014], ["O", 0.9191, 0.6341, 0.5129], ["Ta", 0.2363, 0.2369, 0.931], ["O", 0.6179, 0.6906, 0.7589], ["O", 0.32, 0.7488, 0.6359], ["O", 0.5706, 0.1446, 0.7811], ["O", 0.5909, 0.5654, 0.6816], ["Ta", 0.8786, 0.8603, 0.7535], ["O", 0.4204, 0.4254, 0.7053], ["O", 0.2699, 0.4408, 0.5346], ["O", 0.3044, 0.6251, 0.5688], ["O", 0.5494, 0.9989, 0.5752], ["O", 0.8714, 0.3463, 0.8877], ["O", 0.6399, 0.3239, 0.6733], ["O", 0.3631, 0.8505, 0.9668], ["O", 0.3552, 0.6843, 0.7153], ["O", 0.5411, 0.7636, 0.9349], ["Ta", 0.935, 0.4996, 0.725], ["Zr", 0.6107, 0.7102, 0.6477], ["O", 0.0537, 0.4368, 0.521], ["O", 0.9257, 0.9144, 0.9852], ["O", 0.8058, 0.3592, 0.9672], ["O", 0.6735, 0.3872, 0.5966], ["O", 0.7372, 0.5695, 0.555], ["O", 0.3882, 0.8992, 0.7364], ["O", 0.4937, 0.9837, 0.5043], ["O", 0.0578, 0.9355, 0.9193], ["O", 0.1993, 0.8801, 0.7053], ["Ta", 0.3761, 0.3244, 0.5343], ["O", 0.969, 0.1489, 0.9613], ["Ta", 0.014, 0.3339, 0.871], ["O", 0.6333, 0.6971, 0.8648], ["O", 0.1177, 0.5175, 0.593], ["O", 0.9079, 0.3687, 0.4718], ["Ta", 0.8514, 0.0166, 0.6368], ["O", 0.7016, 0.9822, 0.6399], ["O", 0.26, 0.3873, 0.95], ["O", 0.7146, 0.7743, 0.5918], ["O", 0.9094, 0.3647, 0.7027], ["O", 0.9698, 0.5793, 0.6808], ["O", 0.1232, 0.7095, 0.5652], ["O", 0.2321, 0.537, 0.6636], ["O", 0.9082, 0.6693, 0.6016], ["O", 0.7104, 0.9747, 0.5335], ["O", 0.5097, 0.7632, 0.5407], ["Ta", 0.8339, 0.6931, 0.5521], ["Ta", 0.1646, 0.5491, 0.5419], ["O", 0.373, 0.5625, 0.9598], ["Ta", 0.9338, 0.0145, 0.9429], ["O", 0.5134, 0.6273, 0.6085], ["O", 0.3805, 0.9633, 0.6563], ["O", 0.807, 0.546, 0.7456], ["Zr", 0.6811, 0.5659, 0.7862], ["Ta", 0.1007, 0.1746, 0.7851], ["O", 0.5426, 0.5312, 0.8184], ["O", 0.4231, 0.754, 0.7958], ["Ta", 0.6698, 0.2515, 0.621], ["O", 0.3651, 0.6553, 0.8633], ["O", 0.0593, 0.7118, 0.9496], ["O", 0.866, 0.93, 0.4724], ["Zr", 0.3308, 0.2954, 0.8369], ["O", 0.3341, 0.8592, 0.5617], ["O", 0.8896, 0.0522, 0.8882], ["O", 0.3803, 0.8819, 0.8659], ["O", 0.232, 0.4949, 0.7493], ["O", 0.8343, 0.805, 0.8019], ["O", 0.2367, 0.8729, 0.7956], ["O", 0.0887, 0.2932, 0.9162], ["O", 0.716, 0.4991, 0.9153], ["O", 0.7633, 0.6918, 0.6627], ["Ta", 0.3156, 0.5404, 0.7076], ["Ta", 0.0025, 0.2894, 0.5089], ["O", 0.0157, 0.2295, 0.8328], ["Ta", 0.623, 0.8544, 0.5588], ["O", 0.6963, 0.3555, 0.5125], ["Ta", 0.3409, 0.8447, 0.6861], ["Ta", 0.4286, 0.4216, 0.9421], ["O", 0.7723, 0.0045, 0.9455], ["O", 0.5139, 0.533, 0.9055]]}, "structure_after_r2scan": {"lattice_angstrom": [[12.219, 0.0, 0.0], [0.0, 12.219, 0.0], [0.0, 0.0, 33.732]], "sites_fractional": [["In", 0.9994, 0.9949, 0.4432], ["In", 0.2443, 0.2692, 0.4388], ["In", 0.9664, 0.5189, 0.4639], ["In", 0.2174, 0.7256, 0.4588], ["In", 0.5186, 0.0159, 0.4484], ["In", 0.751, 0.2555, 0.4617], ["In", 0.481, 0.4772, 0.4491], ["In", 0.7621, 0.788, 0.4559], ["As", 0.1075, 0.3989, 0.4056], ["As", 0.3711, 0.1223, 0.4066], ["As", 0.1271, 0.8618, 0.4064], ["As", 0.3617, 0.6187, 0.4103], ["As", 0.6263, 0.3662, 0.4088], ["As", 0.8717, 0.1343, 0.4064], ["As", 0.6232, 0.8755, 0.4056], ["As", 0.8607, 0.6346, 0.4107], ["In", 0.0015, 0.2533, 0.3623], ["In", 0.2471, 0.9943, 0.3617], ["In", 0.9939, 0.745, 0.3622], ["In", 0.2488, 0.4989, 0.361], ["In", 0.5001, 0.2493, 0.3619], ["In", 0.7539, 0.0032, 0.3621], ["In", 0.4918, 0.7422, 0.3643], ["In", 0.7459, 0.4983, 0.3637], ["As", 0.125, 0.125, 0.3169], ["As", 0.375, 0.375, 0.3169], ["As", 0.125, 0.625, 0.3169], ["As", 0.375, 0.875, 0.3169], ["As", 0.625, 0.125, 0.3169], ["As", 0.875, 0.375, 0.3169], ["As", 0.625, 0.625, 0.3169], ["As", 0.875, 0.875, 0.3169], ["In", 0.0, 0.0, 0.2717], ["In", 0.25, 0.25, 0.2717], ["In", 0.0, 0.5, 0.2717], ["In", 0.25, 0.75, 0.2717], ["In", 0.5, 0.0, 0.2717], ["In", 0.75, 0.25, 0.2717], ["In", 0.5, 0.5, 0.2717], ["In", 0.75, 0.75, 0.2717], ["As", 0.125, 0.375, 0.2264], ["As", 0.375, 0.125, 0.2264], ["As", 0.125, 0.875, 0.2264], ["As", 0.375, 0.625, 0.2264], ["As", 0.625, 0.375, 0.2264], ["As", 0.875, 0.125, 0.2264], ["As", 0.625, 0.875, 0.2264], ["As", 0.875, 0.625, 0.2264], ["In", 0.0, 0.25, 0.1811], ["In", 0.25, 0.0, 0.1811], ["In", 0.0, 0.75, 0.1811], ["In", 0.25, 0.5, 0.1811], ["In", 0.5, 0.25, 0.1811], ["In", 0.75, 0.0, 0.1811], ["In", 0.5, 0.75, 0.1811], ["In", 0.75, 0.5, 0.1811], ["As", 0.125, 0.125, 0.1358], ["As", 0.375, 0.375, 0.1358], ["As", 0.125, 0.625, 0.1358], ["As", 0.375, 0.875, 0.1358], ["As", 0.625, 0.125, 0.1358], ["As", 0.875, 0.375, 0.1358], ["As", 0.625, 0.625, 0.1358], ["As", 0.875, 0.875, 0.1358], ["In", 0.0087, 0.9942, 0.0883], ["In", 0.2413, 0.2521, 0.0894], ["In", 0.0001, 0.5013, 0.0888], ["In", 0.2473, 0.7555, 0.0913], ["In", 0.5083, 0.9886, 0.0906], ["In", 0.7563, 0.2447, 0.0949], ["In", 0.5025, 0.5005, 0.0919], ["In", 0.7467, 0.7527, 0.087], ["As", 0.1146, 0.3731, 0.0388], ["As", 0.3737, 0.1163, 0.0501], ["As", 0.1522, 0.8884, 0.0414], ["As", 0.3707, 0.623, 0.0494], ["As", 0.65, 0.3866, 0.0528], ["As", 0.8637, 0.1172, 0.0484], ["As", 0.6067, 0.8575, 0.0386], ["As", 0.8775, 0.624, 0.0405], ["In", 0.9498, 0.2649, 0.0019], ["In", 0.3075, 0.9959, 0.9895], ["In", 0.0101, 0.7632, 0.0052], ["In", 0.2818, 0.4762, 0.0023], ["In", 0.5167, 0.2494, 0.0226], ["In", 0.7212, 0.0112, 0.0033], ["In", 0.4727, 0.7017, 0.9876], ["In", 0.749, 0.4948, 0.9952], ["O", 0.0443, 0.0199, 0.5053], ["O", 0.2185, 0.6611, 0.8084], ["O", 0.3759, 0.3401, 0.4742], ["Ta", 0.607, 0.4528, 0.6971], ["O", 0.2823, 0.0276, 0.511], ["Ta", 0.5237, 0.8186, 0.7532], ["Ta", 0.9326, 0.7423, 0.6486], ["O", 0.4348, 0.0454, 0.9437], ["O", 0.819, 0.2078, 0.638], ["O", 0.2289, 0.1099, 0.7473], ["Zr", 0.1044, 0.8308, 0.5619], ["O", 0.9689, 0.1071, 0.672], ["O", 0.6917, 0.1881, 0.5661], ["Ta", 0.3515, 0.8886, 0.5182], ["O", 0.7123, 0.7746, 0.5161], ["Ta", 0.684, 0.0632, 0.7424], ["O", 0.2861, 0.1951, 0.8732], ["O", 0.7894, 0.1712, 0.7262], ["Ta", 0.1888, 0.9624, 0.7592], ["Zr", 0.4738, 0.8991, 0.9188], ["O", 0.1186, 0.2077, 0.4788], ["O", 0.0442, 0.2097, 0.5521], ["O", 0.9644, 0.7509, 0.8698], ["O", 0.221, 0.1201, 0.9578], ["O", 0.8021, 0.6999, 0.9145], ["Zr", 0.879, 0.9903, 0.5263], ["O", 0.5202, 0.1793, 0.8712], ["Ta", 0.0792, 0.7812, 0.9044], ["Ta", 0.6595, 0.643, 0.9196], ["Ta", 0.7575, 0.0281, 0.8862], ["O", 0.9036, 0.0451, 0.5831], ["O", 0.4754, 0.3958, 0.5593], ["Ta", 0.8081, 0.7366, 0.8562], ["O", 0.6361, 0.1239, 0.4775], ["O", 0.489, 0.3011, 0.8073], ["O", 0.0219, 0.2312, 0.7393], ["O", 0.8712, 0.1609, 0.5028], ["O", 0.687, 0.3426, 0.8577], ["Ta", 0.3992, 0.7271, 0.5974], ["O", 0.2622, 0.2223, 0.5492], ["O", 0.0995, 0.0518, 0.7981], ["O", 0.6044, 0.0065, 0.9089], ["O", 0.7223, 0.1115, 0.8415], ["O", 0.0922, 0.4669, 0.8408], ["O", 0.8037, 0.6009, 0.8286], ["O", 0.7605, 0.8875, 0.8637], ["O", 0.5393, 0.8256, 0.6929], ["Ta", 0.6202, 0.4567, 0.5409], ["Ta", 0.4581, 0.5311, 0.8544], ["O", 0.9328, 0.898, 0.6481], ["O", 0.2082, 0.7665, 0.8777], ["O", 0.1422, 0.9978, 0.5759], ["O", 0.556, 0.1793, 0.6295], ["O", 0.5343, 0.8541, 0.6152], ["Ta", 0.1585, 0.1002, 0.5371], ["Ta", 0.7484, 0.3428, 0.9145], ["O", 0.6109, 0.9332, 0.7691], ["O", 0.5928, 0.0635, 0.7005], ["O", 0.6057, 0.1406, 0.9836], ["Zr", 0.5536, 0.0179, 0.6425], ["Ta", 0.3239, 0.7866, 0.8357], ["O", 0.9395, 0.7312, 0.7134], ["O", 0.4144, 0.2438, 0.9386], ["Zr", 0.9037, 0.2403, 0.6958], ["O", 0.0669, 0.5332, 0.7583], ["O", 0.4732, 0.196, 0.5292], ["O", 0.4401, 0.3855, 0.9966], ["O", 0.0846, 0.7662, 0.6211], ["O", 0.6284, 0.6093, 0.9774], ["Zr", 0.1467, 0.6079, 0.6206], ["O", 0.128, 0.5874, 0.4822], ["O", 0.8079, 0.9526, 0.7357], ["Ta", 0.6141, 0.2281, 0.8313], ["O", 0.4063, 0.3924, 0.8827], ["O", 0.5418, 0.5333, 0.5016], ["O", 0.3663, 0.8207, 0.4703], ["O", 0.0426, 0.8982, 0.7555], ["O", 0.1898, 0.8256, 0.51], ["O", 0.5905, 0.3331, 0.9365], ["O", 0.9388, 0.8385, 0.5477], ["O", 0.3249, 0.4731, 0.8254], ["O", 0.6482, 0.4459, 0.7492], ["O", 0.2191, 0.3056, 0.7957], ["Ta", 0.5493, 0.1556, 0.9302], ["Ta", 0.5973, 0.1095, 0.5333], ["O", 0.7152, 0.1846, 0.9148], ["Ta", 0.1882, 0.5216, 0.7976], ["O", 0.902, 0.627, 0.5101], ["Ta", 0.2541, 0.2346, 0.9257], ["O", 0.6308, 0.7044, 0.7586], ["O", 0.341, 0.7652, 0.6476], ["O", 0.6245, 0.1628, 0.7784], ["O", 0.6447, 0.5851, 0.6775], ["Ta", 0.9034, 0.8428, 0.7511], ["O", 0.4518, 0.4625, 0.6938], ["O", 0.2711, 0.4486, 0.5307], ["O", 0.3031, 0.6129, 0.5929], ["O", 0.552, 0.0118, 0.5773], ["O", 0.8888, 0.354, 0.8865], ["O", 0.6725, 0.3371, 0.6715], ["O", 0.3783, 0.8501, 0.9662], ["O", 0.3859, 0.7034, 0.7217], ["O", 0.5602, 0.7634, 0.9354], ["Ta", 0.9608, 0.5479, 0.7182], ["Zr", 0.6278, 0.7353, 0.6473], ["O", 0.0297, 0.4171, 0.5174], ["O", 0.9395, 0.9092, 0.9863], ["O", 0.8249, 0.3441, 0.9677], ["O", 0.668, 0.3947, 0.5943], ["O", 0.7228, 0.5716, 0.5532], ["O", 0.3921, 0.9152, 0.7422], ["O", 0.5002, 0.968, 0.5083], ["O", 0.0734, 0.926, 0.9211], ["O", 0.207, 0.8996, 0.7057], ["Ta", 0.3705, 0.3195, 0.5306], ["O", 0.9936, 0.1435, 0.9626], ["Ta", 0.0266, 0.3425, 0.8643], ["O", 0.6498, 0.6964, 0.8661], ["O", 0.1064, 0.477, 0.5904], ["O", 0.8982, 0.3532, 0.467], ["Ta", 0.8713, 0.0372, 0.6357], ["O", 0.7224, 0.9971, 0.6401], ["O", 0.2745, 0.3826, 0.9469], ["O", 0.7081, 0.781, 0.5894], ["O", 0.9335, 0.4093, 0.6986], ["O", 0.0097, 0.6017, 0.6648], ["O", 0.1237, 0.6623, 0.5581], ["O", 0.2333, 0.5649, 0.6709], ["O", 0.8959, 0.6726, 0.5995], ["O", 0.7118, 0.9773, 0.5349], ["O", 0.4797, 0.7836, 0.5451], ["Ta", 0.8203, 0.6903, 0.5494], ["Ta", 0.1383, 0.517, 0.5361], ["O", 0.39, 0.558, 0.9572], ["Ta", 0.9528, 0.0102, 0.9444], ["O", 0.5246, 0.6449, 0.6123], ["O", 0.3945, 0.9906, 0.6604], ["O", 0.833, 0.5655, 0.7456], ["Zr", 0.6992, 0.5764, 0.7833], ["Ta", 0.1184, 0.1925, 0.7781], ["O", 0.5602, 0.5352, 0.8155], ["O", 0.4411, 0.7722, 0.7986], ["Ta", 0.681, 0.2605, 0.6183], ["O", 0.3915, 0.6612, 0.8637], ["O", 0.0709, 0.7026, 0.9507], ["O", 0.8655, 0.9165, 0.4711], ["Zr", 0.3489, 0.3015, 0.8335], ["O", 0.3001, 0.839, 0.5711], ["O", 0.9101, 0.0479, 0.8897], ["O", 0.3924, 0.8892, 0.8686], ["O", 0.2788, 0.4989, 0.7507], ["O", 0.8551, 0.7917, 0.799], ["O", 0.2462, 0.8866, 0.8024], ["O", 0.1113, 0.293, 0.9056], ["O", 0.7363, 0.4957, 0.9263], ["O", 0.7838, 0.744, 0.6618], ["Ta", 0.3415, 0.5646, 0.7076], ["Ta", 0.9914, 0.2634, 0.5037], ["O", 0.0225, 0.2428, 0.8245], ["Ta", 0.6102, 0.8651, 0.5586], ["O", 0.6834, 0.3551, 0.5095], ["Ta", 0.352, 0.8721, 0.6894], ["Ta", 0.4462, 0.4174, 0.9401], ["O", 0.7908, 0.0003, 0.9461], ["O", 0.5386, 0.5294, 0.9043]]}, "definitions": "The barrier for holes is the channel's valence edge less the insulator's, and that for electrons is the insulator's conduction edge less the channel's. By our own rule, the glass's valence edge passes over one filled level for every 20 anions, which in oxides usually puts it 0.2 to 0.7 eV under the highest, and with nitrogen can put it further. Its conduction edge passes over up to as many empty levels that are spread over fewer than ten atoms.", "run_times": ["r²SCAN and HSE06 on the channel's crystal in our DFT code (8 atoms): 52 s on 16 vCPUs (AMD EPYC).", "melt, quench and vibrations of the glass with PET-MAD, 6 runs (102 atoms): 1,715 to 2,335 s each on 4 vCPUs (AMD EPYC).", "r²SCAN relaxation of the glass in our DFT code, 6 runs (102 atoms): 155 to 706 s each on 16 vCPUs (AMD EPYC, Intel Xeon).", "levels of the glass in our DFT code, once with HSE06 and twice with dielectric-dependent PBE0, 6 runs (102 atoms): 249 to 494 s each on 16 vCPUs (AMD EPYC, Intel Xeon).", "melt and quench of the insulator on the channel with PET-MAD, 10 runs (253 atoms): 790 to 1,786 s each on 16 vCPUs (AMD EPYC, Intel Xeon).", "r²SCAN relaxation of the stack in our DFT code, 10 runs (253 atoms): 319 to 765 s each on 16 vCPUs (AMD EPYC, Intel Xeon)."]}